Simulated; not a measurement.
{"formula": "La3ZnIn2", "space_group": "P-3m1", "property": "optical response and colour of a metal", "method": {"name": "r²SCAN", "program": "dft", "known_error": "In our tests on 21 metals, its reflectance near 633 nm missed the measured one by 4 percentage points in the median, but by 19 to 28 in copper, TiN and AuAl₂, and in an earlier test by 38 in VN."}, "notes": ["The spectrum is that of independent particles, without local fields or spin–orbit coupling. The free electrons' damping isn't calculated, but taken as 0.1 eV. The transitions between bands are smeared by 0.1 eV, and their lifetimes, which would smooth peaks and dips, are left out.", "A reflectance is a flat surface's at normal incidence, and the colour is that of its mirror reflection in daylight. They and ε are means over polarisations. The film is free-standing and has that mean ε, and the sunlight is AM1.5G. The sphere is far smaller than the wavelength, and a value for a range is a mean over photon energy. The dip is the lowest clear local minimum from 390 to 750 nm, and its place is only rough.", "r²SCAN misplaces the f levels of La, so the transitions from or to them are unreliable.", "The lowest plasmon is taken as the first energy at which ε₁ rises through zero with an ε₂ under 2, or under 5 if that zero is sharp. The strongest peak of energy loss can lie far higher. Over 8 eV ε₁ often grazes zero, so the plasmon can be many eV wide, and another zero could have counted. Its energy hasn't been tested against measurement."], "caution": "The crystal's structure or ground state is in some doubt; see the notes after the results.", "structure": {"cell": {"a": 5.525, "c": 13.549}, "sites": [["La", "2c", 0, 0, 0.2442], ["La", "2d", "1/3", "2/3", 0.083], ["La", "2d", "1/3", "2/3", 0.5897], ["Zn", "2d", "1/3", "2/3", 0.8352], ["In", "1a", 0, 0, 0], ["In", "1b", 0, 0, 0.5], ["In", "2d", "1/3", "2/3", 0.3313]], "relaxed_in": "r²SCAN", "starting_structure": "a calculated one from the Alexandria database"}, "values": {"unscreened_plasma_energy_of_free_electrons_eV": 2.63, "polarisation_of_plasmon_and_onset": "none, as they are those of the mean ε", "lowest_plasmon_eV": 11.52, "interband_onset_eV": null, "reflectance_percent": {"450 nm": 58, "550 nm": 62, "633 nm": 57, "650 nm": 57}, "permittivity_at_633_nm": {"ε1": -1.6, "ε2": 23}, "dip_in_reflectance": {"wavelength_nm": 390, "reflectance_percent": 49}, "interband_ε2": {"0.5 eV": 35, "0.75 eV": 31, "1 eV": 41, "1.25 eV": 36, "1.5 eV": 31, "2 eV": 23, "3 eV": 9.4, "5 eV": 5.7}, "plasmonic_quality_−ε1/ε2_at_633_nm": 0.07, "colour_CIELAB": {"L*": 82, "a*": -4, "b*": 2, "C*": 5}, "sunlight_absorbed_by_an_opaque_piece_percent": 41, "daylight_through_a_10_nm_film_percent": 20, "width_of_hyperbolic_range_eV": 0.0, "absorption_of_a_small_sphere_in_water_um2_per_um3": {"400 to 700 nm": 18, "700 to 1350 nm": 4.4}, "mean_interband_ε2_from_800_to_2500_nm": 34}, "ground_state": {"method": "r²SCAN", "program": "dft", "energy_above_hull_meV_per_atom": 30, "magnetic_order": "none"}, "notes_on_the_results": {"notes": ["The free electrons' plasma energy is 2.63 eV (2.6 across c and 2.7 along c). The mean ε₁ first rises through zero at 0.55 eV, but with an ε₂ of 33 that is too damped to count as a plasmon. The lowest zero that is sharp, or has little loss, is the plasmon at 11.52 eV.", "Up to 8 eV, the mean ε₂ of the transitions between bands has local peaks of 41 at 1.0 eV and 7.4 at 5.7 eV. It is already over 1 at 0.3 eV, the lowest energy that is looked at, so no onset is given. A clear window, in which it stays under 1 just above the plasmon, is looked for only where the plasmon lies under 5 eV.", "Between 0.5 and 5 eV, a small sphere of it in water absorbs with its most prominent peak at 4.00 eV, where its cross-section for each volume is 83 μm² per μm³ and ε is −2.4 + 4.9i. The sphere's plasmon needs ε₁ near −3.5 and a small ε₂.", "From 1.41 eV to 1.52 eV, ε₁ is negative for one polarisation and positive for another. But to count as hyperbolic it has to be larger in size than ε₂ in both, and no such range is 0.05 eV wide. Within that stretch it comes nearest at 1.46 eV, where ε is −1.6 + 32i across c and 1.6 + 32i along c.", "The remaining notes are on the crystal's structure and ground state.", "Another structure of this formula, one from Alexandria in space group P4/mmm, lies 14 meV per atom below the crystal."]}, "run_times": {"this_property": ["r²SCAN single point with independent-particle optics (12 atoms, 243 k-points, 243 bands, k·p interpolation between the k-points): 2.6 min on 4 vCPUs (AMD EPYC)."]}}